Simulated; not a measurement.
{"step": "CHCHCHCH(CH)O* + O* → CHCHCHCH(C)O* + OH*", "face": "Mo(111)", "about": "Part of a network of reactions for the thermal atomic layer deposition of Mo on itself. The slab was cut from the crystal at rev-vdW-DF2's lattice (a = 3.149 Å), and is 9.7 Å thick, with its lowest 50% of atoms held. In rev-vdW-DF2 its surface energy is 8% above that of the lowest face that was tried, (110). In rev-vdW-DF2's tests of this slab with Cl, CO and an adatom, a finer k-mesh than the energies' moved an energy of adsorption by up to 0.03 eV (1.5%), a wider cell (where the site was the same) by 0.010 eV (0.6%), and more held layers by 0.06 eV (3.7%), where the percentages are of those energies' mean size.", "method": "Plane-wave PAW DFT in our DFT code. rev-vdW-DF2 made the structures and vibrations, from starts that learned potentials proposed, and r²SCAN+rVV10, optB88-vdW and RPBE are single points on those structures. optB88-vdW is close kin to rev-vdW-DF2, so their agreement shows little, and RPBE has no dispersion, so it binds large fragments too weakly. A star marks what is adsorbed. Each fragment is alone in its cell on a clean face, where a film that grows is crowded and rough. Energies are electronic, with no zero-point energy unless they say so. The slab is Mo84, with its lowest 42 atoms held, in a cell of 1.20 nm² by 25 Å, with a dipole correction. Its k-mesh is 2×2 shifted for structures and 3×3 shifted for energies, which are extrapolated from a Gaussian smearing of 0.2 eV. Each energy had a search for lower electronic states. rev-vdW-DF2's also tested for a magnet, and the other methods have spin only where it found one. Wavenumbers are with the slab held still, so by the reduced mass the stretch of a bond to one of its atoms is too low, by up to about half where that atom is much the lighter. Reactants and products are each at their lowest found, and apart, from runs that aren't among those timed here. Atoms count as bonded within 1.22 times the sum of their covalent radii plus 0.1 Å, and hollows of different stacking aren't told apart.", "search": "The learned potential PET-MAD began 18 scans and 40 guesses with the bonds half made, and refined the lowest, which it also tried at 24 other places. Another learned potential climbed from 32 copies of the lowest tops. DFT tried 2 of the lowest paths, and a lower one may exist. Moves between sites and conformers are taken to be faster than the step. One calculator jumped between all these structures, which is the likely cause of any warning on its trajectory's energy.", "known_errors": ["Against 15 barriers of small molecules on Ru, Rh, Ir and NiAl, derived from measurements (three are those of functionals that match molecular beams, one of them RPBE), the mean absolute error was 0.41 eV (46% of the mean size) in rev-vdW-DF2, 0.50 (55%) in r²SCAN+rVV10, 0.35 (39%) in optB88-vdW and 0.16 (18%) in RPBE. On average rev-vdW-DF2 put the 7 from the gas 0.56 eV (77%) too low, the 5 splittings on the surface 0.29 eV (31%) too low and the 3 recombinations 0.28 eV (22%) too high. In rev-vdW-DF2, 29 differences between them of over 0.2 eV (0.87 on average) were 58% off, and 86% had the right sign. So rev-vdW-DF2 missed our pass mark (0.2 eV and 25%, with differences under 50% off and 85% right in sign). RPBE met it. Trends between faces are barely tested. No measured case had a halogen, a precursor or a large ligand, or was on Mo or a silicide.", "A random 162 steps were searched again on PET-MAD alone, about three times as hard and from another seed. In rev-vdW-DF2 its top was over 0.1 eV lower (about 14% of a typical barrier) in 24, and that much higher in 11. Only 10 of the lower ones were converged saddles that lead to the products, and those were at most 0.5 eV lower.", "As a test of the program alone, VASP made r²SCAN+rVV10 single points on the same structures for 1099 steps of smaller fragments without spin. Its barriers differed from our DFT code's by a mean 0.004 eV (0.6% of their mean size), and by at most 0.03."], "outcome": "The top is a saddle that was converged on DFT's forces, with a negative curvature along its mode. DFT relaxations from its two sides gave the structures before and after it. Those could stop at 0.05 eV/Å, so either may be a shelf and no true minimum.", "top_above_the_reactants_eV": {"rev-vdW-DF2": 1.03, "r²SCAN+rVV10": 1.1, "optB88-vdW": 1.05, "RPBE": 0.83, "range": "0.27 eV, 27% of their mean size (0.07 eV without RPBE)"}, "reaction_energy_eV": {"rev-vdW-DF2": -0.04, "r²SCAN+rVV10": -0.08, "optB88-vdW": -0.07, "RPBE": -0.29, "range": "0.25 eV, 208% of their mean size (0.04 eV without RPBE)", "signs": "agree"}, "rates": {"about": "By transition-state theory, at kT/h over the highest in free energy of the top and the two sides, with no tunnelling, diffusion or count of equivalent paths. Where two fragments meet, a constant is per site, and is to be multiplied by both coverages. The adsorbate's atoms vibrate harmonically on a rigid slab, with imaginary modes and those under 50 cm⁻¹ raised to that, which understates the entropy of what is loosely bound.", "°C": [200, 300, 400], "forward": {"rev-vdW-DF2_zero_point_change_to_the_top_eV": -0.1, "rev-vdW-DF2_prefactor_over_the_top_at_300_°C_per_s": "1.1e+13", "log10_rate_constant_per_s": {"rev-vdW-DF2": [3.1, 4.9, 6.1], "r²SCAN+rVV10": [2.3, 4.2, 5.6], "optB88-vdW": [2.9, 4.7, 6.0], "RPBE": [5.2, 6.6, 7.6], "range": [2.9, 2.4, 2.0], "range_without_RPBE": [0.8, 0.7, 0.5]}}, "backward": {"rev-vdW-DF2_zero_point_change_to_the_top_eV": -0.14, "rev-vdW-DF2_prefactor_over_the_top_at_300_°C_per_s": "4.5e+12", "log10_rate_constant_per_s": {"rev-vdW-DF2": [2.7, 4.5, 5.7], "r²SCAN+rVV10": [1.5, 3.5, 4.9], "optB88-vdW": [2.2, 4.0, 5.3], "RPBE": [2.1, 4.0, 5.3], "range": [1.2, 1.0, 0.8], "range_without_RPBE": [1.2, 1.0, 0.8]}}}, "in_rev-vdW-DF2": {"apart": {"CHCHCHCH(CH)O*": "C to 2 Mo (×2); C to 1 Mo; C to 4 Mo; H to 1 Mo; O to 2 Mo", "O*": "O to 4 Mo", "CHCHCHCH(C)O*": "C to 4 Mo; C to 1 Mo (×2); O to 2 Mo; C to 2 Mo (×2)", "OH*": "O to 2 Mo"}, "along_the_path": {"before": {"eV_against_the_top_on_the_structures_mesh": -0.65, "parting_C9–H10_Å": 1.15, "forming_H10–O12_Å": 2.33, "bonded": "C to 2 Mo (×2); C to 1 Mo; C to 4 Mo; H to 1 Mo; O to 2 Mo (×2)"}, "top": {"eV_against_the_top_on_the_structures_mesh": 0.0, "parting_C9–H10_Å": 1.49, "forming_H10–O12_Å": 1.31, "bonded": "C to 2 Mo (×2); C to 1 Mo; C to 4 Mo; H to 1 Mo; O to 2 Mo (×2)"}, "after": {"eV_against_the_top_on_the_structures_mesh": -1.01, "parting_C9–H10_Å": 3.15, "forming_H10–O12_Å": 0.97, "bonded": "C to 2 Mo (×2); C to 1 Mo (×2); C to 4 Mo; O to 2 Mo (×2)"}}, "at_the_top": {"bonds_to_the_slab_Å": {"C1–Mo(s)": [2.17, 2.22], "C3–Mo(s)": [2.64, 2.65], "C5–Mo(s)": [2.22], "C9–Mo(s)": [2.19, 2.19, 2.25, 2.46], "H10–Mo(s)": [1.93], "O11–Mo(s)": [2.08, 2.18], "O12–Mo(s)": [1.98, 2.12]}, "own_bonds_Å": {"C1–C3": 1.43, "C3–C5": 1.43, "C5–C7": 1.51, "C7–C9": 1.54, "C7–O11": 1.48}, "bader_charge_e": -3.11, "bader_charges_e": {"C1": -0.53, "C3": -0.13, "C5": -0.22, "C7": 0.44, "C9": -0.96, "O11": -1.04, "O12": -1.06}, "work_function_eV": {"clean": 4.27, "with_it": 4.23}, "d_band_centre_of_the_bonded_atoms_when_clean_eV": -0.16, "largest_move_of_a_slab_atom_Å": 0.21, "wavenumbers_cm-1": "1543i 154 162 215 256 273 306 321 346 371 417 466 503 533 537 612 658 678 721 767 814 863 893 955 1026 1101 1212 1215 1228 1326 1386 1543 2839 2844 2947 2978", "structure_Å": "C1 0.00 0.00 1.39; H2 0.90 0.47 1.84; C3 -1.24 0.53 1.89; H4 -1.19 1.48 2.43; C5 -2.53 -0.09 1.90; H6 -3.22 0.32 2.66; C7 -2.76 -1.57 1.68; H8 -2.65 -2.11 2.65; C9 -1.87 -2.22 0.61; H10 -1.39 -3.49 1.22; O11 -4.17 -1.74 1.31; O12 -1.08 -4.77 1.28; Mo(s) -0.57 0.58 -0.68; Mo(s) 0.23 -1.77 0.16; Mo(s) -3.08 1.07 0.09; Mo(s) -2.25 -1.41 -1.45; Mo(s) -1.40 -3.95 -0.65; Mo(s) -3.97 -3.38 0.05; Mo(s) -4.80 -0.92 -0.60; Mo(s) -0.57 -6.28 0.10"}}, "run_times": ["a search for a fragment's poses with the learned potential PET-MAD (95 atoms): 750 s on 16 vCPUs (AMD EPYC).", "a search for a step's saddles with the learned potential PET-MAD (96 atoms): 1,260 s on 16 vCPUs (Intel Xeon).", "rev-vdW-DF2 search for a saddle and its ends in our DFT code, with the learned potential PET-MAD choosing the steps (96 atoms): 3,446 s on 16 vCPUs (Intel Xeon).", "rev-vdW-DF2 relaxation of a slab in our DFT code (84 atoms): 71 s on 16 vCPUs (Intel Xeon).", "rev-vdW-DF2 single point on a slab in our DFT code, with a search for lower electronic states, 3 runs (84 to 96 atoms): 55 to 929 s each on 16 vCPUs (AMD EPYC, Intel Xeon).", "r²SCAN+rVV10 single point on a slab in our DFT code, with a search for lower electronic states, 2 runs (84 to 96 atoms): 183 to 282 s each on 16 vCPUs (AMD EPYC).", "optB88-vdW single point on a slab in our DFT code, with a search for lower electronic states, 2 runs (84 to 96 atoms): 81 to 185 s each on 16 vCPUs (Intel Xeon).", "RPBE single point on a slab in our DFT code, with a search for lower electronic states, 2 runs (84 to 96 atoms): 82 to 168 s each on 16 vCPUs (AMD EPYC, Intel Xeon).", "searches for saddles and their ends with a learned potential, and not DFT (96 atoms): 21 s on one shared H100.", "rev-vdW-DF2 force constants of an adsorbate by finite differences in our DFT code, 2 runs (96 atoms): 1,524 to 1,573 s each on 16 vCPUs (Intel Xeon)."]}